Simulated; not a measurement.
{"film": "amorphous In–Ga oxide (In:Ga = 1:2)", "defect": "one H in an oxygen vacancy", "method": "Plane-wave PAW DFT in VASP 6.6.1, with the potentials In_d, Ga_d_GW, Zn, O and H, at 450 eV, in a periodic amorphous cell of about 72 metal atoms, made self-consistent at the one k-point (¼, ¼, ¼). Each run begins with a rough one in PBEsol, which in a charged cell gives a BRMIX warning, as it starts from neutral atoms. Every run is a single point at a structure that r²SCAN relaxed in our DFT code, in a cell that a learned potential had quenched. A defect's structure is a minimum from a search about one site. It needn't be the lowest there, nor its charge the stable one. The cell has one defect for about 100 O, and a uniform background cancels any charge. Its O are matched to the perfect film's by the least movement, which also names any vacant site, and a distance from the defect is from the nearest of that site and its H. r²SCAN and LAK are meta-GGAs, and HSE06 is a screened hybrid. A shift is a core electron's binding energy, as XPS sees it, less its element's mean in the perfect cell. An initial-state shift has no hole, and is that of the depth of r²SCAN's 1s level, for the metals too. A shift with the hole comes from the cost in total energy of taking an electron from one atom's O 1s, In 3d, Ga 2p or Zn 2p shell and out of the cell, while the valence electrons relax, without spin, and the atoms and the other core electrons are held. That cost less the 1s level's depth is set against its mean over eight O, or two atoms of that metal, drawn at random from the perfect cell, and the difference is added to the initial-state shift. A defect's cell is aligned with the perfect one on the levels of the half of the atoms that lie furthest from the defect. The atoms described are any hydroxyl's O, the nearest metal to any H on metal and, where electrons are trapped, the nearby metal or pair of metals whose spheres gain most s electrons in r²SCAN. Beside an H, those must also match the metals that hold the electrons in our DFT code. If that leaves no O or no metal, the most changed one is added, which is that within 4 Å whose 1s level the defect moves most, up or down. In, Ga and Zn count as bonded to O within 2.65, 2.35 and 2.5 Å, and to H within 2.45, 2.2 and 2.25, and H to O within 1.3. Sites with no such form, which can be most of them, give no value. Two sites that lead to one form count once, and a quantity is over those that have it in all its methods.", "film's_making": "The film is modelled by 8 cubic, periodic and stoichiometric cells of 180 atoms, with no surface and no hydrogen of their own. A learned potential cooled each from a melt, at 10 K/ps from 1,900 to 700 K, at no pressure. r²SCAN relaxed the cells to zero pressure, though a cube keeps a shear stress of about 1 GPa, and aged them: it put a vacancy (neutral, and +2) or a proton at each O, or a hydride beside each metal atom, relaxed, undid that and relaxed again, and kept any form that was over 0.04 eV lower with no O–O or metal–metal bond. A wider search can still find lower ones. A sputtered or ALD film isn't made so, and its structure may differ.", "known_errors": "An initial-state shift can have the wrong sign beside a defect: in our first 450 or so defects, r²SCAN's hole added 0.4 to 1.0 eV at a hydroxyl, and took 0.3 to 1.0 eV from a metal with trapped electrons, 0.2 ± 0.1 from a hydride's metal and 0.1 ± 0.2 from an O beside a vacancy. Beside a charged defect that was alone, with no free carriers, the shifts would be roughly 0.2 eV higher for each positive charge and lower for each negative one, which can be 100% of them, and that isn't added. The few drawn atoms leave the zero of the shifts with a hole unsure by about 0.04 eV, or 8% of a shift of 0.5 eV. In five defects' cells, a cutoff of 600 eV or four k-points moved r²SCAN's shifts by at most 0.01 eV, or 2% of their mean size. Between gases, such shifts were within about 5% of those of PySCF with all electrons, though each metal had only two or three gases. No larger cell was tried, and no second code has repeated a film.", "lab_check": "Against hydroxyls' measured O 1s shifts in eight crystalline hydroxides and oxyhydroxides, r²SCAN's were 14% (0.16 eV) off on average, mostly too small, which passes our bar of 25%. LAK's and HSE06's were 12% off. In amorphous InGaZnO₄, ZnGa₂O₄ and ZnAl₂O₄, seven separations of O 1s from a metal's line, less the same in that metal's own oxide, were 92% (0.23 eV) off in r²SCAN, which misses that bar, though the sources themselves scatter by 0.1 to 0.3 eV. The shifts of metal–metal bonds in GaSe and InSe had the right sign and were 33% too small, but are too few for a test. No shift at a vacancy or a hydride was checked.", "summary_of": "XPS shifts", "density_g/cm³": 5.82, "cells": 8, "the Ga 2p shift of a metal with a share of the trapped electrons at charge −1 (with two electrons trapped on metals), with the hole, in eV": {"values": 17, "how_many_of_those_are_of_a_form_that": {"is of a sort that in HSE06 is almost never as stable as charge +1, except in Ga-rich films with no In": 17, "relaxes to another structure in HSE06": 1, "lies over another that a wider search found at its site": 9, "leaves a lasting rearrangement of the film": 4}, "mean": {"r²SCAN": -0.52, "LAK": -0.55, "HSE06": -0.54}, "standard_deviation": {"r²SCAN": 0.23, "LAK": 0.26, "HSE06": 0.24}, "least": {"r²SCAN": -0.85, "LAK": -0.96, "HSE06": -0.89}, "most": {"r²SCAN": -0.07, "LAK": -0.09, "HSE06": -0.07}}, "the Ga 2p shift of the nearest metal to an H on metal at charge +1, with the hole, in eV": {"values": 21, "how_many_of_those_are_of_a_form_that": {"lies over another that a wider search found at its site": 2, "relaxes to another structure in HSE06": 1, "leaves a lasting rearrangement of the film": 1}, "mean": {"r²SCAN": 0.12, "LAK": 0.13, "HSE06": 0.13}, "standard_deviation": {"r²SCAN": 0.24, "LAK": 0.24, "HSE06": 0.26}, "least": {"r²SCAN": -0.46, "LAK": -0.44, "HSE06": -0.49}, "most": {"r²SCAN": 0.45, "LAK": 0.46, "HSE06": 0.5}, "mean_by_the_atom's_neighbours,_or_for_a_hydroxyl's_H_by_its_O's": {"3 O and 1 H (13 values)": {"r²SCAN": 0.11, "LAK": 0.1, "HSE06": 0.11}, "4 O and 1 H (8 values)": {"r²SCAN": 0.14, "LAK": 0.17, "HSE06": 0.15}}}, "the Ga 2p shift of the nearest metal to an H on metal at charge −1 (with two electrons trapped on metals), with the hole, in eV": {"values": 21, "how_many_of_those_are_of_a_form_that": {"is of a sort that in HSE06 is almost never as stable as charge +1, except in Ga-rich films with no In": 21, "relaxes to another structure in HSE06": 1, "lies over another that a wider search found at its site": 8, "is shallow in r²SCAN, and may ionise in a larger cell": 4, "leaves a lasting rearrangement of the film": 4}, "mean": {"r²SCAN": -0.14, "LAK": -0.14, "HSE06": -0.16}, "standard_deviation": {"r²SCAN": 0.24, "LAK": 0.25, "HSE06": 0.25}, "least": {"r²SCAN": -0.5, "LAK": -0.56, "HSE06": -0.56}, "most": {"r²SCAN": 0.33, "LAK": 0.36, "HSE06": 0.34}, "mean_by_the_atom's_neighbours,_or_for_a_hydroxyl's_H_by_its_O's": {"3 O and 1 H (12 values)": {"r²SCAN": -0.19, "LAK": -0.2, "HSE06": -0.21}, "4 O and 1 H (9 values)": {"r²SCAN": -0.08, "LAK": -0.07, "HSE06": -0.1}}}, "the In 3d shift of a metal with a share of the trapped electrons at charge −1 (with two electrons trapped on metals), with the hole, in eV": {"values": 28, "how_many_of_those_are_of_a_form_that": {"is of a sort that in HSE06 is almost never as stable as charge +1, except in Ga-rich films with no In": 28, "relaxes to another structure in HSE06": 1, "lies over another that a wider search found at its site": 11, "is shallow in r²SCAN, and may ionise in a larger cell": 7, "leaves a lasting rearrangement of the film": 3}, "mean": {"r²SCAN": -0.49, "LAK": -0.51, "HSE06": -0.54}, "standard_deviation": {"r²SCAN": 0.27, "LAK": 0.28, "HSE06": 0.29}, "least": {"r²SCAN": -1.09, "LAK": -1.06, "HSE06": -1.21}, "most": {"r²SCAN": 0.08, "LAK": 0.08, "HSE06": 0.05}, "mean_by_the_atom's_neighbours,_or_for_a_hydroxyl's_H_by_its_O's": {"3 O (5 values)": {"r²SCAN": -0.55, "LAK": -0.56, "HSE06": -0.6}, "4 O (13 values)": {"r²SCAN": -0.46, "LAK": -0.47, "HSE06": -0.51}, "5 O (6 values)": {"r²SCAN": -0.5, "LAK": -0.53, "HSE06": -0.57}}}, "the O 1s shift of the most changed O within 4 Å at charge +1, with the hole, in eV": {"values": 24, "how_many_of_those_are_of_a_form_that": {"leaves a lasting rearrangement of the film": 2, "lies over another that a wider search found at its site": 2, "relaxes to another structure in HSE06": 1}, "mean": {"r²SCAN": 0.26, "LAK": 0.27, "HSE06": 0.27}, "standard_deviation": {"r²SCAN": 0.48, "LAK": 0.5, "HSE06": 0.5}, "least": {"r²SCAN": -0.99, "LAK": -1.05, "HSE06": -1.02}, "most": {"r²SCAN": 1.06, "LAK": 1.08, "HSE06": 1.07}, "mean_by_the_atom's_neighbours,_or_for_a_hydroxyl's_H_by_its_O's": {"Ga3 (6 values)": {"r²SCAN": 0.48, "LAK": 0.49, "HSE06": 0.49}, "In2Ga (3 values)": {"r²SCAN": -0.24, "LAK": -0.25, "HSE06": -0.23}, "In2Ga2 (3 values)": {"r²SCAN": 0.26, "LAK": 0.25, "HSE06": 0.26}, "InGa2 (11 values)": {"r²SCAN": 0.23, "LAK": 0.24, "HSE06": 0.23}}}, "the O 1s shift of the most changed O within 4 Å at charge −1 (with two electrons trapped on metals), with the hole, in eV": {"values": 25, "how_many_of_those_are_of_a_form_that": {"is of a sort that in HSE06 is almost never as stable as charge +1, except in Ga-rich films with no In": 25, "relaxes to another structure in HSE06": 1, "lies over another that a wider search found at its site": 11, "is shallow in r²SCAN, and may ionise in a larger cell": 4, "leaves a lasting rearrangement of the film": 4}, "mean": {"r²SCAN": -0.24, "LAK": -0.25, "HSE06": -0.26}, "standard_deviation": {"r²SCAN": 0.57, "LAK": 0.58, "HSE06": 0.59}, "least": {"r²SCAN": -1.14, "LAK": -1.13, "HSE06": -1.19}, "most": {"r²SCAN": 0.67, "LAK": 0.67, "HSE06": 0.69}, "mean_by_the_atom's_neighbours,_or_for_a_hydroxyl's_H_by_its_O's": {"Ga3 (5 values)": {"r²SCAN": 0.27, "LAK": 0.27, "HSE06": 0.27}, "In2Ga (6 values)": {"r²SCAN": -0.83, "LAK": -0.85, "HSE06": -0.86}, "In2Ga2 (3 values)": {"r²SCAN": -0.22, "LAK": -0.25, "HSE06": -0.25}, "InGa2 (8 values)": {"r²SCAN": -0.08, "LAK": -0.09, "HSE06": -0.1}}}, "the change from the perfect film in the mean initial-state shift of the O within 4 Å of the defect at charge +1, in eV": {"values": 24, "how_many_of_those_are_of_a_form_that": {"leaves a lasting rearrangement of the film": 2, "lies over another that a wider search found at its site": 2, "relaxes to another structure in HSE06": 1}, "mean": {"r²SCAN": 0.13}, "standard_deviation": {"r²SCAN": 0.09}, "least": {"r²SCAN": -0.08}, "most": {"r²SCAN": 0.29}}, "the change from the perfect film in the mean initial-state shift of the O within 4 Å of the defect at charge −1 (with two electrons trapped on metals), in eV": {"values": 25, "how_many_of_those_are_of_a_form_that": {"is of a sort that in HSE06 is almost never as stable as charge +1, except in Ga-rich films with no In": 25, "relaxes to another structure in HSE06": 1, "lies over another that a wider search found at its site": 11, "is shallow in r²SCAN, and may ionise in a larger cell": 4, "leaves a lasting rearrangement of the film": 4}, "mean": {"r²SCAN": -0.06}, "standard_deviation": {"r²SCAN": 0.12}, "least": {"r²SCAN": -0.22}, "most": {"r²SCAN": 0.19}}, "the change from the perfect film in the number of the cell's O with an initial-state shift of over +0.8 eV at charge +1": {"values": 24, "how_many_of_those_are_of_a_form_that": {"leaves a lasting rearrangement of the film": 2, "lies over another that a wider search found at its site": 2, "relaxes to another structure in HSE06": 1}, "mean": {"r²SCAN": 0.96}, "standard_deviation": {"r²SCAN": 1.12}, "least": {"r²SCAN": -1.0}, "most": {"r²SCAN": 3.0}}, "the change from the perfect film in the number of the cell's O with an initial-state shift of over +0.8 eV at charge −1 (with two electrons trapped on metals)": {"values": 25, "how_many_of_those_are_of_a_form_that": {"is of a sort that in HSE06 is almost never as stable as charge +1, except in Ga-rich films with no In": 25, "relaxes to another structure in HSE06": 1, "lies over another that a wider search found at its site": 11, "is shallow in r²SCAN, and may ionise in a larger cell": 4, "leaves a lasting rearrangement of the film": 4}, "mean": {"r²SCAN": -0.12}, "standard_deviation": {"r²SCAN": 0.97}, "least": {"r²SCAN": -2.0}, "most": {"r²SCAN": 2.0}}}